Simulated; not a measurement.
{"formula": "Li2CaMoCl8", "space_group": "P-1", "property": "altermagnetism and spin splitting", "method": {"name": "r²SCAN+U+rVV10 (U = 2.7 eV on Mo)", "program": "dft", "known_error": "Its classing of a given order agreed with a second analysis for all 137 antiferromagnets in our tests, so it is as sure as the calculated order and structure."}, "notes": ["These values belong to the calculated collinear order, which may well not be the real one, and another order would have others.", "The remaining notes are on the crystal's structure and ground state.", "r²SCAN+U+rVV10 can choose the wrong magnetic order, or give one to a crystal that really has none."], "caution": "The crystal's structure or ground state is in some doubt; see the notes after the results.", "structure": {"cell": {"a": 6.226, "b": 6.332, "c": 7.81, "alpha": 71.91, "beta": 89.01, "gamma": 78.59}, "sites": [["Li", "2i", 0.4545, 0.3474, 0.1854], ["Ca", "1a", 0, 0, 0], ["Mo", "1b", 0, 0, 0.5], ["Cl", "2i", 0.0893, 0.2586, 0.2114], ["Cl", "2i", 0.1222, 0.2242, 0.6586], ["Cl", "2i", 0.3569, 0.7755, 0.5277], ["Cl", "2i", 0.401, 0.7398, 0.0665]], "relaxed_in": "r²SCAN+U+rVV10 (U = 2.7 eV on Mo)", "starting_structure": "a calculated one from the Alexandria database"}, "values": {"is_altermagnet": false, "largest_spin_moment_within_a_sphere_μB": 1.45}, "ground_state": {"method": "r²SCAN+U+rVV10", "program": "dft", "energy_above_hull_meV_per_atom": 40, "magnetic_order": "antiferromagnetic", "kind_of_order_is_decided_in_this_method": false}, "notes_on_the_results": {"notes": ["In the calculated order, spins are parallel out to 6.33 Å, and opposed in all of the Mo–Mo pairs at 7.81 Å and in none at 7.95 Å. The real crystal's pattern can be another.", "It isn't an altermagnet, since a translation takes one spin's atoms to the other's, which makes the two spins' bands the same at every k-point. None of the orders that were searched is one.", "The remaining notes are on the crystal's structure and ground state.", "The magnetic order is undecided, since the lowest states are too close to rank with confidence.", "The gap depends on the order: in r²SCAN+U+rVV10 and on the same k-points, another state, with a net moment of 2.0 μB per formula unit, has a gap that is 0.07 eV narrower.", "The gap in r²SCAN+U+rVV10 may be too narrow, but a U on Mo or W can also open a gap in a crystal that is really a metal."]}}